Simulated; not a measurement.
{"formula": "TlBaCu2Cl6", "space_group": "C2/c", "property": "orbital make-up of the electronic states", "method": {"name": "r²SCAN+U+rVV10 (U = 3 eV on Cu), with Löwdin's projections of the states", "program": "our DFT code", "known_error": "In our tests on eleven compounds of Cr to Ni, VASP's U, which acts on other orbitals than our DFT code's, gave the d states 1 to 9 points more of the valence edge, in one made the lowest empty state another band's, and moved the d states' centre up by up to 0.4 eV and the anion's p down by up to 0.6 in the five where those were compared, while another choice of orbitals often changes a share by 10 to 60% of itself."}, "notes": ["Our DFT code projects the states on free atoms' orbitals, made orthogonal by Löwdin's method, and our own script averages over energy, so counts and shares are approximate.", "A shell's centre is the mean energy of the middle 80% of its filled states, over all its element's atoms, and its marks are the means around their 10% and 90% points. Its count includes its share of the bonds, so a formally empty shell has one too.", "Energies are from the Fermi level, and states are counted down to −12 eV, or −17 for Tl 6s, Tl 6p, Ba 5p and Cl 3p. A shell may have gaps between its marks, so its centre is a mean and needn't be a level. Weight in a distant band can pull a mark far out, and the centre too.", "The U lowers the filled states of the shell that it acts on and raises the empty ones, so these figures depend on its size.", "Densities of states are of both spins, and are converged to about 5%, except beside narrow peaks and in dips. Those at the Fermi level are averaged over about 0.1 eV, so beside a steep edge they take in its tail.", "The rest of the states lies in shells that aren't named, such as most elements' outer s, or in no orbital, as between the atoms. Most metals' empty p shells aren't projected on, so their neighbours' counts and shares take in part of that weight.", "The empty d shell of Ba is projected on for the shares, and not for the counts.", "The d shell of Ba is wide enough to take in part of the neighbours' states, so its weight at the Fermi level can be too high.", "These states are calculated without spin–orbit coupling, which would split Ba 5p and Tl 6p.", "The remaining notes are on the crystal's structure and ground state.", "r²SCAN+U+rVV10 can choose the wrong magnetic order, or give one to a crystal that really has none."], "caution": "Some of these results are doubtful; see the notes after them.", "values": {"filled_shells": {"Tl 6s": {"electrons_per_atom": 2.0, "centre_eV": -3.66, "lower_mark_eV": -5.7, "upper_mark_eV": -1.2}, "Tl 6p": {"electrons_per_atom": 0.8, "centre_eV": null, "lower_mark_eV": null, "upper_mark_eV": -2.2}, "Ba 5p": {"electrons_per_atom": 6.0, "centre_eV": -12.21, "lower_mark_eV": -12.5, "upper_mark_eV": -12.0}, "Cu 3d": {"electrons_per_atom": 9.6, "centre_eV": -3.08, "lower_mark_eV": -4.6, "upper_mark_eV": -1.7}, "Cl 3p": {"electrons_per_atom": 5.6, "centre_eV": -3.09, "lower_mark_eV": -4.9, "upper_mark_eV": -1.6}}, "states_at_the_fermi_level_per_eV_per_atom": 0.11, "mean_states_per_eV_per_atom_in_ranges_from_the_fermi_level": {"−1.5 to 0 eV": 0.27, "−0.3 to 0 eV": 0.085, "0 to 0.3 eV": 0.099, "0 to 1.5 eV": 0.067}, "shares_at_the_fermi_level_percent": {"Cu 3d": 55, "Cl 3p": 38, "Tl 6s": 1, "the rest": 5}, "states_at_the_fermi_level_per_eV_per_atom_of_its_element": {"Tl 6s": 0.006, "Tl 6p": 0.005, "Ba 5d": 0.005, "Cu 3d": 0.3, "Cl 3p": 0.07}}, "structure": {"cell": {"a": 12.945, "b": 9.924, "c": 8.802, "beta": 98.51}, "sites": [["Tl", "4e", 0, 0.1203, 0.25], ["Ba", "4e", 0, 0.631, 0.25], ["Cu", "8f", 0.249, 0.3756, 0.248], ["Cl", "8f", 0.0928, 0.3815, 0.1016], ["Cl", "8f", 0.0986, 0.1291, 0.6], ["Cl", "8f", 0.2532, 0.1261, 0.2278]], "relaxed_in": "r²SCAN+U+rVV10 (U = 3 eV on Cu)", "starting_structure": "a calculated one from the Alexandria database"}, "ground_state": {"method": "r²SCAN+U+rVV10", "program": "our DFT code", "energy_above_hull_meV_per_atom": 93, "magnetic_order": "antiferromagnetic"}, "notes_on_the_results": {"notes": ["Part of Tl 6p lies far down, among the s bands, which pull its lower mark down to −15.6 eV, and can pull its centre too, which comes out at −6.17 eV, so neither is given as a value.", "Averaged over about 0.1 eV, the curve that gives the ranges' means has 0.034 at its own Fermi level, so the figures at the Fermi level depend much on how the states are smeared and sampled.", "Within 1.5 eV of the Fermi level the density of states, per eV and atom and averaged over about 0.1 eV, is highest (0.61) at −1.25 eV. It stays above half of that from −1.43 to −1.07 eV. Within 1.5 eV of the Fermi level it is lowest (0.000) at the upper end of that range.", "The remaining notes are on the crystal's structure and ground state.", "The crystal's relaxation moved far from the starting structure.", "The electrons with a U may settle in several states, and this is the lowest that a search found in this cell.", "The crystal comes out as a metal with its U, which suits insulators: a U favours moments, and an order of charges or orbitals that would open a gap can be missed."]}, "run_times": {"this_property": ["Our DFT code, r²SCAN+U+rVV10 single point with density of states, 2 runs (20 atoms, 4×4×4 k-mesh, 648-point k-mesh for the density of states, spin-polarised): 9.2 to 18 min each on 16 vCPUs (Intel Xeon).", "Of these, the runs added for the analysis of the shells (methods run: r²SCAN+U+rVV10) used 4.7 vCPU-hours.", "Of these, the runs added for the analysis of the Fermi level (methods run: r²SCAN+U+rVV10) used 2.4 vCPU-hours.", "A calculation may also rest on runs that weren't added for it."]}}